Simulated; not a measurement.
{"material": "amorphous SiO₂/largely crystalline HfO₂ with an oxide layer of 75% U and 25% Te", "family": "dipole layers between amorphous silica and largely crystalline hafnia", "design": {"dopant": "Te", "codopant": "U", "share": 75}, "added_cations_1e14_per_cm2": {"Te": 1.81, "U": 5.44}, "method": "Learned potentials made this structure. NEP89 quenched the two films, and PET-MAD relaxed them, and then, with every mass set to 25 u, melted the middle of the stack at 5000 K, held it at 3200 K for 4.5 ps, cooled it to 1400 K in 9 ps and then to 100 K, and relaxed it. r²SCAN at 500 eV (PAW, Γ point, dipole correction) then relaxed it for up to 12 steps, towards 0.12 eV/Å. Atoms tagged 0 stayed where the potentials put them, and those tagged 2 moved as one body. The undoped stacks' and crystalline oxides' values were calculated beforehand in the DFT code, with the same PAW files. A threshold shift is the vacuum step of a blank, which is the same stack with a layer of HfO₂, less this stack's.", "check_against_measurements": "This method missed its check: for six elements, differences between mean shifts were 0.32 V off, where 0.25 was allowed and predicting no change gives 0.44. That supports a large change's direction, and not its size. The other quantities are unchecked. No measured shift was compared for Te. No measured shift was compared for U.", "limits": "There is no silicon channel, gate metal or fixed charge, and the layer was put at the interface by hand. The potentials have no explicit long-range electrostatics. PET-MAD's energies favour large dipoles more than r²SCAN's do, so it probably exaggerates differences between layers. The slab's free faces can set its gap. The melt's height is fixed by an assumed volume for each oxide, which the added thickness mostly repeats.", "note": "This is one small glass. Its step scatters from glass to glass by 0.6 to 1.2 V, depending on the layer, so only the mean of many is a prediction. A state's shares are as the DFT code divides it among the atoms, and another division would give other shares.", "zero_of_the_shifts": "The blank only adds HfO₂ to HfO₂, which should shift nothing, yet its vacuum step lies 0.26 ± 0.05 V from that of the stack with no layer, for an unknown cause. So the zero of these shifts is unsure by about that much, and those from the blank were mostly more negative than the measured ones.", "threshold_shift_of_all_cells_V": {"mean": -0.305, "standard_error": 0.071, "cells": 121, "mean_from_the_stack_with_no_layer": -0.029}, "r2SCAN": {"vacuum_step_hafnia_less_silica_eV": 1.098, "slab_gap_eV": 0.22, "highest_filled_state_shares": {"O": 0.95, "Si": 0.0, "Hf": 0.05, "U": 0.0, "Te": 0.0}, "lowest_empty_state_shares": {"O": 0.09, "Si": 0.0, "Hf": 0.0, "U": 0.91, "Te": 0.0}, "threshold_shift_V": -1.645, "largest_force_left_eV_per_angstrom": 0.054, "dopants": {"Te": {"effective_coordination_number": 2.99, "oxygen_bond_angstrom": 1.895, "share_of_its_oxygens_on_Si": 0.5, "share_of_its_oxygens_on_Hf": 0.33}, "U": {"effective_coordination_number": 4.26, "oxygen_bond_angstrom": 1.99, "share_of_its_oxygens_on_Si": 0.22, "share_of_its_oxygens_on_Hf": 0.59}}, "Si_O_Si_bridges": 39, "oxygens_on_one_Si": 18, "O_O_bonds": 0}, "structure_from_the_learned_potentials": {"cell_angstrom": [10.5, 10.5, 30.0], "elements": "O O Si Si O O O O O Si O O O Si Si Si O O Si O Si O O Si O Si O Si O O O O O O O Si Si O Si O Si Si Si O O O Si Si O Si O O O O Si O O Si O O O O O O Si O O O O O Si O Hf O O O O Hf Hf Hf O O O O O Hf O Hf O Hf O O O O Hf Hf O O Hf O O O Hf Hf Hf O O O O Hf O O Hf O O Hf Hf O O O O O O O O Hf O Hf O O O O Hf O O O Hf Hf O Hf O O Hf O U Te O U O O O O O O O O O U O U U O O O O O Te O O O O O U O", "tags": "010111000101001111101011001110110110000000100001010000011011101101010011221212221111212121112222121211121222112221121122122111121112122122211212111111111111111111111111111111", "positions_angstrom": [[4.548, 9.423, 6.062], [9.596, 3.667, 9.213], [1.286, 8.733, 8.671], [1.001, 1.071, 9.747], [6.271, 5.297, 19.109], [3.886, 1.23, 10.524], [8.358, 1.677, 8.232], [8.595, 7.397, 7.525], [8.01, 4.345, 7.337], [3.915, 5.364, 9.75], [7.079, 8.586, 5.572], [10.093, 0.838, 10.533], [4.397, 6.359, 8.449], [4.321, 5.8, 6.952], [2.533, 0.781, 13.95], [4.045, 10.495, 11.592], [9.124, 9.002, 9.771], [4.285, 9.007, 10.908], [7.82, 6.398, 11.17], [0.946, 1.65, 8.214], [9.361, 7.597, 8.956], [2.76, 8.645, 7.983], [6.07, 1.59, 9.488], [3.74, 7.933, 19.585], [8.089, 6.135, 5.346], [7.242, 4.876, 5.992], [0.056, 3.767, 14.009], [4.573, 2.257, 9.485], [2.65, 0.183, 12.436], [6.336, 0.711, 5.09], [2.403, 4.298, 12.464], [2.349, 4.883, 9.859], [6.229, 2.314, 7.129], [4.17, 6.319, 11.03], [8.443, 6.853, 12.549], [0.662, 1.818, 6.603], [0.393, 9.435, 5.996], [3.767, 2.085, 8.064], [6.037, 2.273, 5.532], [2.039, 2.406, 6.027], [8.977, 3.139, 7.801], [6.831, 1.205, 8.13], [9.309, 9.988, 11.091], [0.237, 0.528, 5.697], [6.647, 10.227, 7.509], [4.456, 2.57, 5.391], [3.451, 2.866, 6.646], [10.322, 2.359, 14.789], [1.895, 8.942, 5.554], [1.679, 3.982, 11.057], [9.952, 2.892, 6.518], [6.951, 3.549, 5.02], [3.434, 4.455, 6.929], [9.718, 8.455, 5.403], [8.378, 7.651, 5.938], [4.675, 3.874, 9.813], [1.55, 2.41, 10.575], [3.227, 8.516, 6.409], [5.821, 5.225, 13.836], [0.113, 4.529, 11.352], [3.067, 10.106, 14.883], [3.613, 6.975, 6.082], [7.465, 2.87, 18.317], [5.188, 7.804, 13.047], [6.135, 9.835, 6.011], [8.798, 6.443, 9.897], [0.512, 7.299, 8.847], [6.498, 7.266, 10.82], [0.296, 9.447, 7.609], [5.799, 5.492, 6.386], [5.028, 7.645, 11.448], [1.532, 9.988, 9.747], [1.464, 0.069, 23.45], [5.298, 8.823, 22.971], [9.15, 2.01, 20.273], [0.095, 0.073, 24.923], [7.926, 0.207, 11.56], [9.301, 1.819, 24.55], [1.463, 7.069, 23.449], [9.301, 8.817, 24.553], [9.891, 9.784, 18.778], [0.657, 7.507, 18.605], [7.562, 7.056, 15.046], [4.204, 0.971, 17.239], [5.344, 7.072, 24.929], [6.246, 1.591, 17.135], [8.155, 0.069, 24.979], [0.611, 8.766, 20.624], [2.575, 1.819, 23.167], [1.815, 5.302, 20.459], [1.319, 3.595, 21.358], [2.511, 8.914, 19.878], [0.096, 7.072, 24.924], [8.155, 3.57, 24.977], [4.048, 8.818, 24.554], [6.712, 7.069, 23.455], [1.115, 2.578, 18.762], [0.048, 5.325, 22.966], [0.354, 4.206, 17.731], [7.823, 1.819, 23.167], [1.388, 5.235, 16.233], [5.343, 9.046, 16.356], [5.377, 5.257, 20.84], [1.463, 3.569, 23.45], [7.068, 4.639, 17.474], [8.155, 7.068, 24.98], [5.344, 0.071, 24.928], [7.824, 5.32, 23.166], [2.262, 4.926, 18.507], [0.519, 1.913, 20.656], [7.826, 8.818, 23.167], [5.344, 3.571, 24.929], [4.047, 5.319, 24.555], [7.78, 9.443, 14.078], [8.974, 5.322, 17.326], [4.048, 1.818, 24.556], [7.195, 1.983, 20.349], [6.525, 6.999, 21.325], [0.049, 8.824, 22.967], [5.297, 5.324, 22.972], [1.259, 7.028, 21.336], [0.095, 3.57, 24.922], [2.903, 3.57, 24.977], [7.752, 0.243, 17.327], [8.965, 1.631, 14.252], [9.315, 7.984, 13.876], [6.587, 3.605, 21.304], [6.713, 0.068, 23.456], [0.938, 0.078, 21.316], [4.199, 3.686, 17.579], [7.012, 0.043, 21.109], [2.903, 0.069, 24.978], [3.391, 5.61, 16.943], [0.048, 1.824, 22.965], [2.577, 8.82, 23.163], [1.827, 9.818, 17.213], [9.3, 5.319, 24.552], [6.712, 3.57, 23.455], [5.297, 1.824, 22.971], [1.422, 5.143, 14.167], [3.732, 6.562, 20.471], [2.902, 7.069, 24.977], [6.985, 8.649, 20.39], [2.576, 5.32, 23.165], [5.669, 7.187, 14.994], [9.076, 3.464, 11.045], [5.526, 5.864, 16.611], [9.355, 7.309, 18.39], [3.445, 4.645, 14.989], [5.156, 8.72, 19.56], [9.929, 9.202, 12.361], [7.532, 7.754, 18.427], [3.707, 7.241, 15.423], [7.67, 4.725, 11.243], [2.872, 1.363, 20.199], [9.105, 8.086, 20.396], [3.617, 2.041, 14.088], [3.545, 9.442, 16.801], [10.467, 5.19, 19.474], [4.956, 3.539, 14.121], [3.516, 2.498, 18.944], [3.52, 7.386, 18.011], [9.534, 8.618, 16.278], [6.356, 2.671, 12.967], [5.308, 0.178, 12.569], [1.08, 1.348, 14.381], [9.61, 10.399, 17.022], [0.448, 6.815, 13.983], [6.312, 3.352, 16.036], [6.122, 1.029, 15.115], [5.54, 1.671, 19.178], [10.286, 2.74, 16.361], [7.14, 0.694, 13.459], [3.781, 4.033, 20.439]]}, "structure_after_r2SCAN": {"cell_angstrom": [10.5, 10.5, 30.0], "elements": "O O Si Si O O O O O Si O O O Si Si Si O O Si O Si O O Si O Si O Si O O O O O O O Si Si O Si O Si Si Si O O O Si Si O Si O O O O Si O O Si O O O O O O Si O O O O O Si O Hf O O O O Hf Hf Hf O O O O O Hf O Hf O Hf O O O O Hf Hf O O Hf O O O Hf Hf Hf O O O O Hf O O Hf O O Hf Hf O O O O O O O O Hf O Hf O O O O Hf O O O Hf Hf O Hf O O Hf O U Te O U O O O O O O O O O U O U U O O O O O Te O O O O O U O", "tags": "010111000101001111101011001110110110000000100001010000011011101101010011221212221111212121112222121211121222112221121122122111121112122122211212111111111111111111111111111111", "positions_angstrom": [[4.548, 9.423, 6.062], [9.603, 3.645, 9.21], [1.286, 8.733, 8.671], [0.949, 1.04, 9.743], [6.088, 4.92, 18.819], [3.815, 1.176, 10.453], [8.358, 1.677, 8.232], [8.595, 7.397, 7.525], [8.01, 4.345, 7.337], [3.884, 5.314, 9.704], [7.079, 8.586, 5.572], [10.053, 0.751, 10.536], [4.397, 6.359, 8.449], [4.321, 5.8, 6.952], [2.396, 0.526, 13.753], [3.932, 10.349, 11.416], [9.118, 8.93, 9.764], [4.232, 8.892, 10.704], [7.734, 6.293, 11.062], [0.946, 1.65, 8.214], [9.363, 7.542, 8.955], [2.76, 8.645, 7.983], [6.057, 1.566, 9.485], [3.654, 7.548, 19.366], [8.089, 6.135, 5.346], [7.242, 4.876, 5.992], [-0.041, 3.496, 13.736], [4.562, 2.226, 9.48], [2.523, -0.06, 12.233], [6.336, 0.711, 5.09], [2.408, 4.23, 12.367], [2.324, 4.802, 9.737], [6.229, 2.314, 7.129], [4.045, 6.253, 10.996], [8.288, 6.796, 12.444], [0.662, 1.818, 6.603], [0.393, 9.435, 5.996], [3.767, 2.085, 8.064], [6.037, 2.273, 5.532], [2.039, 2.406, 6.027], [8.977, 3.139, 7.801], [6.831, 1.205, 8.13], [9.272, 9.894, 11.089], [0.237, 0.528, 5.697], [6.647, 10.227, 7.509], [4.456, 2.57, 5.391], [3.451, 2.866, 6.646], [10.203, 2.096, 14.547], [1.895, 8.942, 5.554], [1.655, 3.964, 10.975], [9.952, 2.892, 6.518], [6.951, 3.549, 5.02], [3.434, 4.455, 6.929], [9.718, 8.455, 5.403], [8.378, 7.651, 5.938], [4.672, 3.842, 9.804], [1.456, 2.381, 10.579], [3.227, 8.516, 6.409], [5.547, 5.05, 13.571], [0.124, 4.591, 11.279], [2.905, 9.836, 14.689], [3.613, 6.975, 6.082], [7.295, 2.502, 18.052], [5.166, 7.724, 12.9], [6.135, 9.835, 6.011], [8.777, 6.358, 9.84], [0.512, 7.299, 8.847], [6.399, 7.109, 10.638], [0.296, 9.447, 7.609], [5.799, 5.492, 6.386], [4.968, 7.553, 11.315], [1.53, 9.979, 9.733], [1.372, -0.32, 23.187], [5.207, 8.434, 22.707], [9.006, 1.629, 19.986], [0.004, -0.316, 24.659], [7.827, 0.047, 11.455], [9.209, 1.43, 24.287], [1.371, 6.68, 23.185], [9.209, 8.428, 24.289], [9.694, 9.43, 18.567], [0.56, 7.207, 18.35], [7.423, 6.77, 14.938], [4.002, 0.618, 17.067], [5.252, 6.683, 24.666], [6.068, 1.238, 16.96], [8.064, -0.32, 24.715], [0.523, 8.394, 20.401], [2.484, 1.43, 22.903], [1.73, 4.936, 20.295], [1.199, 3.21, 21.083], [2.432, 8.553, 19.599], [0.005, 6.683, 24.66], [8.064, 3.181, 24.714], [3.956, 8.429, 24.29], [6.621, 6.68, 23.192], [0.978, 2.191, 18.532], [-0.043, 4.936, 22.702], [0.247, 3.84, 17.55], [7.732, 1.43, 22.903], [1.259, 4.947, 16.075], [5.159, 8.766, 16.198], [5.304, 4.872, 20.616], [1.372, 3.18, 23.186], [6.931, 4.284, 17.229], [8.063, 6.679, 24.716], [5.252, -0.318, 24.664], [7.733, 4.931, 22.902], [2.152, 4.513, 18.335], [0.357, 1.524, 20.466], [7.735, 8.43, 22.903], [5.253, 3.182, 24.666], [3.956, 4.93, 24.292], [7.6, 9.232, 13.992], [8.85, 4.95, 17.115], [3.957, 1.429, 24.292], [7.058, 1.577, 20.158], [6.454, 6.578, 21.06], [-0.043, 8.435, 22.703], [5.206, 4.935, 22.708], [1.179, 6.67, 21.081], [0.004, 3.182, 24.658], [2.811, 3.181, 24.714], [7.555, -0.128, 17.118], [8.811, 1.426, 14.043], [9.201, 7.834, 13.832], [6.514, 3.247, 21.035], [6.621, -0.321, 23.192], [0.831, -0.298, 21.047], [4.089, 3.309, 17.33], [6.917, -0.35, 20.864], [2.812, -0.32, 24.714], [3.284, 5.223, 16.802], [-0.043, 1.435, 22.701], [2.485, 8.431, 22.899], [1.61, 9.479, 16.959], [9.208, 4.93, 24.288], [6.62, 3.181, 23.192], [5.205, 1.436, 22.708], [1.276, 4.932, 14.03], [3.634, 6.17, 20.234], [2.811, 6.68, 24.713], [6.889, 8.249, 20.187], [2.484, 4.931, 22.901], [5.549, 6.956, 14.829], [9.133, 3.452, 11.051], [5.381, 5.479, 16.309], [9.264, 6.888, 18.191], [3.276, 4.332, 14.844], [5.075, 8.319, 19.332], [9.866, 9.116, 12.371], [7.426, 7.296, 18.222], [3.606, 6.949, 15.16], [7.654, 4.619, 11.173], [2.745, 1.005, 20.009], [9.024, 7.676, 20.143], [3.425, 1.809, 13.856], [3.342, 9.13, 16.616], [10.344, 4.921, 19.227], [4.81, 3.312, 14.012], [3.348, 2.153, 18.759], [3.419, 7.013, 17.781], [9.404, 8.366, 16.029], [6.178, 2.494, 12.845], [5.189, 0.015, 12.391], [0.912, 1.048, 14.138], [9.429, 10.104, 16.859], [0.278, 6.584, 13.884], [6.175, 2.999, 15.775], [5.891, 0.706, 14.915], [5.38, 1.312, 18.982], [10.186, 2.472, 16.106], [6.988, 0.477, 13.322], [3.686, 3.639, 20.236]]}, "run_times": ["melt and quench of 2 cells with the learned potential PET-MAD, 64 runs (174 atoms): 2,227 to 6,177 s each on 4 vCPUs (AMD EPYC, Intel Xeon).", "r²SCAN relaxation, 127 runs (174 atoms): 573 to 6,241 s each on 16 vCPUs (AMD EPYC, Intel Xeon).", "HSE06 single point, 4 runs (174 atoms): 844 to 1,177 s each on 16 vCPUs (AMD EPYC)."]}